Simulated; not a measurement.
{"material": "amorphous SiO₂/largely crystalline HfO₂ with an oxide layer of P", "family": "dipole layers between amorphous silica and largely crystalline hafnia", "design": {"dopant": "P", "codopant": null, "share": 50}, "added_cations_1e14_per_cm2": {"P": 7.26}, "method": "Learned potentials made this structure. NEP89 quenched the two films, and PET-MAD relaxed them, and then, with every mass set to 25 u, melted the middle of the stack at 5000 K, held it at 3200 K for 4.5 ps, cooled it to 1400 K in 9 ps and then to 100 K, and relaxed it. r²SCAN at 500 eV (PAW, Γ point, dipole correction) then relaxed it for up to 12 steps, towards 0.12 eV/Å. Atoms tagged 0 stayed where the potentials put them, and those tagged 2 moved as one body. The undoped stacks' and crystalline oxides' values were calculated beforehand in the DFT code, with the same PAW files. A threshold shift is the vacuum step of a blank, which is the same stack with a layer of HfO₂, less this stack's. In trials with P alone, no chain of bonds joined the silica to the hafnia in 3 of 16 cells. The shift of such a cell is that of two separate faces with the oxide between them, and not of a bonded gate stack.", "check_against_measurements": "This method missed its check: for six elements, differences between mean shifts were 0.32 V off, where 0.25 was allowed and predicting no change gives 0.44. That supports a large change's direction, and not its size. The other quantities are unchecked. No measured shift was compared for P.", "limits": "There is no silicon channel, gate metal or fixed charge, and the layer was put at the interface by hand. The potentials have no explicit long-range electrostatics. PET-MAD's energies favour large dipoles more than r²SCAN's do, so it probably exaggerates differences between layers. The slab's free faces can set its gap. The melt's height is fixed by an assumed volume for each oxide, which the added thickness mostly repeats.", "note": "This is one small glass. Its step scatters from glass to glass by 0.6 to 1.2 V, depending on the layer, so only the mean of many is a prediction. A state's shares are as the DFT code divides it among the atoms, and another division would give other shares.", "zero_of_the_shifts": "The blank only adds HfO₂ to HfO₂, which should shift nothing, yet its vacuum step lies 0.26 ± 0.05 V from that of the stack with no layer, for an unknown cause. So the zero of these shifts is unsure by about that much, and those from the blank were mostly more negative than the measured ones.", "threshold_shift_of_all_cells_V": {"mean": -0.386, "standard_error": 0.126, "cells": 123, "mean_from_the_stack_with_no_layer": -0.117}, "r2SCAN": {"vacuum_step_hafnia_less_silica_eV": -2.712, "slab_gap_eV": 3.352, "highest_filled_state_shares": {"O": 0.96, "Si": 0.04, "Hf": 0.0, "P": 0.0}, "lowest_empty_state_shares": {"O": 0.4, "Si": 0.0, "Hf": 0.6, "P": 0.0}, "threshold_shift_V": 1.944, "largest_force_left_eV_per_angstrom": 0.073, "dopants": {"P": {"effective_coordination_number": 3.93, "oxygen_bond_angstrom": 1.538, "share_of_its_oxygens_on_Si": 0.07, "share_of_its_oxygens_on_Hf": 0.83}}, "Si_O_Si_bridges": 47, "oxygens_on_one_Si": 2, "O_O_bonds": 0}, "structure_from_the_learned_potentials": {"cell_angstrom": [10.5, 10.5, 31.0], "elements": "O Si Si O O Si Si O O Si O O O O O O Si Si O O O O O Si O O O O O Si O O Si Si Si O O O O O Si O Si O O Si O Si O O O O O O Si Si Si O Si O Si O O O O O Si Si Si O O O O O Hf O O O O O Hf O Hf O Hf O O O O Hf O O O O O Hf O Hf Hf O Hf O O Hf Hf O O O O Hf O O Hf O O Hf Hf O Hf Hf O Hf Hf O O O Hf O O O O Hf O Hf O O Hf Hf O O O O O O O O O O P O O O P P O O O P P O O O P O P O O P O O O O", "tags": "1000100101101101111100110000111110100111001011001001100111001011001001112222122121212212112222211222212112121122122112121111112121122112221111111111111111111111111111111111", "positions_angstrom": [[1.316, 3.653, 11.001], [0.858, 0.258, 6.853], [0.683, 7.931, 6.505], [0.767, 7.976, 8.135], [7.548, 2.557, 12.889], [5.648, 7.048, 6.759], [1.409, 3.101, 6.918], [4.224, 6.102, 12.614], [6.904, 7.275, 5.707], [3.5, 1.564, 12.064], [9.441, 1.122, 12.265], [8.52, 2.298, 8.38], [4.975, 2.144, 12.367], [6.487, 0.05, 12.339], [2.857, 6.079, 8.225], [3.552, 10.423, 12.207], [2.625, 6.365, 12.371], [6.488, 1.652, 12.075], [9.547, 6.961, 11.535], [2.106, 9.026, 10.331], [10.346, 3.455, 6.66], [1.143, 9.414, 5.971], [2.492, 2.468, 12.996], [9.293, 8.521, 11.345], [4.306, 6.373, 6.104], [8.108, 4.556, 7.159], [7.948, 8.412, 7.792], [8.141, 2.042, 5.907], [7.753, 8.667, 11.069], [7.806, 2.696, 9.751], [8.749, 4.697, 12.229], [2.326, 6.241, 10.776], [5.335, 6.725, 11.603], [8.178, 8.204, 6.171], [6.337, 9.382, 11.246], [1.36, 10.481, 8.376], [1.685, 6.778, 5.977], [3.029, 1.748, 10.51], [6.031, 9.648, 9.675], [2.299, 7.951, 12.719], [8.206, 0.493, 6.461], [6.148, 6.028, 7.908], [9.038, 3.061, 12.309], [6.993, 0.261, 7.556], [1.819, 5.16, 13.116], [2.348, 9.371, 11.898], [1.627, 2.932, 8.505], [8.802, 3.104, 6.984], [10.065, 9.258, 10.133], [5.395, 8.51, 7.489], [6.852, 3.969, 9.41], [9.093, 2.915, 10.674], [4.816, 6.443, 10.085], [9.749, 0.4, 6.975], [2.838, 5.842, 6.631], [2.371, 3.095, 9.914], [8.349, 5.873, 11.248], [6.836, 6.219, 11.765], [6.639, 9.308, 8.224], [1.596, 1.596, 6.285], [1.391, 3.64, 12.627], [2.412, 4.269, 6.345], [5.276, 8.326, 11.834], [6.799, 1.682, 10.474], [9.667, 7.594, 5.982], [8.064, 9.692, 5.466], [3.418, 5.748, 9.687], [0.899, 9.18, 9.226], [7.376, 5.182, 8.476], [8.34, 5.909, 9.584], [10.444, 3.205, 13.192], [3.593, 4.145, 9.755], [4.59, 6.561, 23.723], [4.26, 8.311, 25.534], [3.111, 10.061, 25.108], [7.069, 4.811, 25.487], [9.808, 8.521, 19.205], [9.513, 8.314, 25.531], [7.111, 10.065, 23.528], [0.711, 4.69, 22.021], [0.448, 1.311, 24.001], [1.114, 6.718, 17.784], [5.704, 4.81, 24.009], [0.323, 6.962, 20.857], [3.114, 3.061, 25.105], [1.816, 4.817, 25.484], [5.818, 4.866, 21.92], [7.117, 6.555, 23.526], [6.65, 9.851, 19.448], [6.943, 10.221, 21.358], [4.587, 3.061, 23.715], [4.586, 10.064, 23.723], [9.838, 6.565, 23.718], [1.815, 1.311, 25.474], [9.512, 4.817, 25.534], [2.439, 10.159, 21.364], [2.464, 8.944, 17.02], [8.367, 6.562, 25.111], [5.702, 1.314, 24.012], [9.51, 1.307, 25.529], [8.366, 3.062, 25.116], [4.716, 10.073, 16.253], [1.862, 3.065, 23.521], [1.691, 3.062, 21.21], [4.871, 3.103, 21.395], [7.118, 3.062, 23.53], [3.265, 4.381, 21.488], [9.838, 3.065, 23.726], [8.53, 4.795, 21.646], [2.104, 6.133, 21.278], [9.832, 10.062, 23.713], [7.071, 8.311, 25.48], [9.481, 7.309, 17.582], [1.862, 10.058, 23.521], [1.866, 6.561, 23.521], [8.965, 2.799, 21.541], [7.347, 6.243, 21.508], [4.256, 1.316, 25.534], [0.851, 10.052, 16.024], [3.114, 6.56, 25.109], [4.689, 8.365, 18.265], [5.119, 10.405, 18.286], [4.616, 8.01, 20.266], [5.09, 5.833, 17.436], [4.178, 9.978, 20.23], [0.312, 1.751, 21.882], [0.453, 4.816, 24.007], [2.587, 9.883, 14.849], [1.819, 8.313, 25.478], [7.037, 2.934, 20.253], [2.971, 8.132, 21.525], [8.365, 10.061, 25.11], [7.068, 1.316, 25.489], [3.338, 6.943, 17.496], [5.98, 8.203, 21.799], [4.258, 4.807, 25.528], [0.452, 8.315, 24.003], [5.7, 8.313, 24.009], [0.466, 4.204, 17.552], [8.416, 0.931, 21.374], [9.877, 3.277, 19.727], [5.736, 1.266, 21.91], [0.373, 9.265, 21.5], [9.464, 5.626, 18.927], [4.844, 3.387, 19.372], [3.145, 1.64, 21.52], [3.304, 6.587, 19.556], [1.619, 10.492, 19.555], [6.277, 3.036, 18.925], [10.438, 0.375, 14.468], [2.339, 5.381, 16.23], [3.958, 7.746, 15.587], [10.243, 0.105, 12.978], [0.935, 5.527, 16.753], [7.499, 6.675, 17.428], [10.191, 5.976, 16.014], [1.042, 1.002, 17.355], [10.033, 8.254, 20.704], [1.991, 1.121, 18.575], [6.318, 6.388, 19.609], [9.602, 9.194, 12.821], [8.607, 8.078, 21.322], [3.542, 9.188, 15.831], [9.939, 8.813, 16.443], [6.425, 5.86, 18.135], [3.431, 1.002, 18.102], [1.814, 2.455, 19.241], [10.484, 4.515, 19.062], [6.893, 4.319, 18.155], [1.131, 10.404, 12.334], [6.272, 1.805, 18.053], [1.321, 4.835, 19.723]]}, "structure_after_r2SCAN": {"cell_angstrom": [10.5, 10.5, 31.0], "elements": "O Si Si O O Si Si O O Si O O O O O O Si Si O O O O O Si O O O O O Si O O Si Si Si O O O O O Si O Si O O Si O Si O O O O O O Si Si Si O Si O Si O O O O O Si Si Si O O O O O Hf O O O O O Hf O Hf O Hf O O O O Hf O O O O O Hf O Hf Hf O Hf O O Hf Hf O O O O Hf O O Hf O O Hf Hf O Hf Hf O Hf Hf O O O Hf O O O O Hf O Hf O O Hf Hf O O O O O O O O O O P O O O P P O O O P P O O O P O P O O P O O O O", "tags": "1000100101101101111100110000111110100111001011001001100111001011001001112222122121212212112222211222212112121122122112121111112121122112221111111111111111111111111111111111", "positions_angstrom": [[1.265, 3.643, 11.002], [0.858, 0.258, 6.853], [0.683, 7.931, 6.505], [0.767, 7.976, 8.135], [7.482, 2.538, 12.894], [5.648, 7.048, 6.759], [1.409, 3.101, 6.918], [4.192, 6.096, 12.612], [6.904, 7.275, 5.707], [3.437, 1.559, 12.095], [9.397, 1.047, 12.574], [8.52, 2.298, 8.38], [4.907, 2.15, 12.398], [6.427, 0.059, 12.333], [2.857, 6.079, 8.225], [3.498, 10.424, 12.282], [2.592, 6.352, 12.365], [6.41, 1.658, 12.066], [9.527, 6.917, 11.546], [2.089, 9.051, 10.365], [10.346, 3.455, 6.66], [1.143, 9.414, 5.971], [2.428, 2.471, 13.016], [9.299, 8.482, 11.369], [4.306, 6.373, 6.104], [8.108, 4.556, 7.159], [7.948, 8.412, 7.792], [8.141, 2.042, 5.907], [7.76, 8.679, 11.139], [7.775, 2.661, 9.75], [8.7, 4.621, 12.13], [2.298, 6.24, 10.772], [5.312, 6.711, 11.602], [8.178, 8.204, 6.171], [6.332, 9.37, 11.258], [1.36, 10.481, 8.376], [1.685, 6.778, 5.977], [2.975, 1.729, 10.54], [6.056, 9.632, 9.687], [2.266, 7.931, 12.74], [8.206, 0.493, 6.461], [6.148, 6.028, 7.908], [8.988, 3.001, 12.334], [6.993, 0.261, 7.556], [1.78, 5.156, 13.118], [2.313, 9.361, 11.939], [1.627, 2.932, 8.505], [8.802, 3.104, 6.984], [10.072, 9.23, 10.165], [5.395, 8.51, 7.489], [6.852, 3.969, 9.41], [9.054, 2.692, 10.728], [4.793, 6.428, 10.091], [9.749, 0.4, 6.975], [2.838, 5.842, 6.631], [2.339, 3.081, 9.927], [8.317, 5.856, 11.227], [6.813, 6.2, 11.768], [6.639, 9.308, 8.224], [1.596, 1.596, 6.285], [1.334, 3.642, 12.625], [2.412, 4.269, 6.345], [5.269, 8.311, 11.84], [6.69, 1.709, 10.46], [9.667, 7.594, 5.982], [8.064, 9.692, 5.466], [3.394, 5.735, 9.688], [0.899, 9.18, 9.226], [7.376, 5.182, 8.476], [8.327, 5.926, 9.573], [10.389, 3.22, 13.205], [3.563, 4.133, 9.796], [4.38, 6.271, 24.141], [4.05, 8.02, 25.952], [2.901, 9.771, 25.526], [6.859, 4.521, 25.905], [9.609, 8.201, 19.6], [9.303, 8.024, 25.949], [6.902, 9.774, 23.946], [0.513, 4.39, 22.434], [0.238, 1.021, 24.419], [0.956, 6.426, 18.174], [5.494, 4.52, 24.427], [0.119, 6.675, 21.298], [2.904, 2.771, 25.523], [1.607, 4.526, 25.902], [5.62, 4.58, 22.339], [6.907, 6.265, 23.944], [6.418, 9.517, 19.903], [6.759, 9.938, 21.789], [4.378, 2.771, 24.132], [4.376, 9.774, 24.141], [9.629, 6.275, 24.136], [1.605, 1.021, 25.892], [9.302, 4.526, 25.952], [2.22, 9.875, 21.753], [2.315, 8.653, 17.353], [8.158, 6.271, 25.529], [5.492, 1.023, 24.43], [9.3, 1.017, 25.947], [8.156, 2.772, 25.534], [4.599, 9.764, 16.659], [1.652, 2.775, 23.939], [1.489, 2.77, 21.594], [4.67, 2.822, 21.809], [6.908, 2.772, 23.947], [3.065, 4.091, 21.889], [9.628, 2.775, 24.143], [8.333, 4.523, 22.119], [1.912, 5.853, 21.682], [9.622, 9.771, 24.131], [6.861, 8.021, 25.897], [9.335, 7.044, 17.926], [1.652, 9.768, 23.938], [1.656, 6.271, 23.939], [8.776, 2.53, 21.952], [7.154, 5.959, 21.925], [4.047, 1.026, 25.951], [0.758, 9.777, 16.293], [2.904, 6.27, 25.527], [4.486, 8.088, 18.684], [4.945, 10.122, 18.677], [4.424, 7.754, 20.685], [4.923, 5.548, 17.87], [3.963, 9.702, 20.653], [0.12, 1.471, 22.292], [0.243, 4.525, 24.424], [2.537, 9.56, 15.17], [1.609, 8.023, 25.896], [6.876, 2.669, 20.669], [2.762, 7.847, 21.946], [8.156, 9.77, 25.528], [6.858, 1.025, 25.906], [3.174, 6.659, 17.899], [5.771, 7.914, 22.24], [4.049, 4.517, 25.946], [0.242, 8.025, 24.421], [5.49, 8.022, 24.427], [0.291, 3.913, 17.965], [8.217, 0.662, 21.836], [9.704, 3.015, 20.149], [5.536, 0.979, 22.324], [0.157, 9.0, 21.876], [9.297, 5.361, 19.32], [4.676, 3.096, 19.786], [2.934, 1.352, 21.926], [3.123, 6.318, 19.968], [1.428, 10.191, 19.925], [6.112, 2.755, 19.342], [10.436, 0.071, 14.676], [2.177, 5.054, 16.637], [3.867, 7.429, 16.003], [10.227, -0.023, 13.151], [0.779, 5.223, 17.152], [7.34, 6.387, 17.828], [10.042, 5.669, 16.402], [0.907, 0.683, 17.688], [9.832, 7.962, 21.103], [1.806, 0.817, 18.942], [6.167, 6.091, 20.017], [9.612, 9.076, 12.882], [8.409, 7.802, 21.733], [3.441, 8.873, 16.197], [9.866, 8.535, 16.801], [6.27, 5.573, 18.54], [3.264, 0.704, 18.512], [1.61, 2.146, 19.617], [10.305, 4.244, 19.461], [6.726, 4.026, 18.561], [1.101, 10.365, 12.465], [6.121, 1.509, 18.496], [1.142, 4.56, 20.13]]}, "run_times": ["melt and quench of 2 cells with the learned potential PET-MAD, 64 runs (172 atoms): 2,562 to 6,478 s each on 4 vCPUs (AMD EPYC, Intel Xeon).", "r²SCAN relaxation, 127 runs (172 atoms): 106 to 929 s each on 16 vCPUs (AMD EPYC, Intel Xeon).", "HSE06 single point, 4 runs (172 atoms): 365 to 768 s each on 16 vCPUs (AMD EPYC, Intel Xeon)."]}